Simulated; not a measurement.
{"formula": "LaEuRu4Si4", "space_group": "P4/mmm", "property": "electric field gradients and quadrupole couplings", "method": {"name": "r²SCAN", "program": "dft", "known_error": "In our tests on 74 crystals, none a known magnet or with a U, 83 quadrupole couplings lay typically 10% from the measured ones, but small ones can be far off, and in four salts with nearly degenerate d orbitals Fe's Mössbauer splittings were mostly 1.6 to 3 times too large."}, "notes": ["The gradients are for atoms at rest. Vzz is the tensor's principal value of largest size. A coupling is the size of eQVzz/h, for the isotope's tabulated quadrupole moment Q (Stone, IAEA, INDC(NDS)-0833, 2021). A site's number counts its element's sites in the structure's order.", "Spin–orbit coupling is left out, which can move the gradients at and beside Eu. In our tests it moved some heavy elements' by next to nothing, and Bi's in Bi₂Se₃ by over half.", "We haven't compared a gradient at Eu with measurement, so the known error doesn't cover it.", "The gradients are those of the magnetic state, whose order, uneven filling of the orbitals or slight distortion can give a site a gradient or an asymmetry that the structure's symmetry forbids. Where it makes a site's atoms differ, the largest is given. An NQR line leaves out the hyperfine field of that order, which would split it.", "The remaining notes are on the crystal's structure and ground state.", "r²SCAN puts Eu's filled 4f levels too high, which narrows the gap of a compound of divalent Eu or closes it, and its volume can be 5% too small. It also binds trivalent Eu too weakly, by about 0.6 eV for each Eu atom beyond its usual error, in our test against measurement.", "r²SCAN can choose the wrong magnetic order in a metal."], "caution": "Some of these results are doubtful; see the notes after them.", "values": {"sites": {"La": {"Vzz_1e21_V_per_m2": -20.2, "asymmetry": 0.0, "Vzz_axis": "along c (towards a neighbouring Si)", "isotope": "139La", "quadrupole_coupling_size_MHz": 101, "highest_NQR_line_MHz": 21.5}, "Eu": {"Vzz_1e21_V_per_m2": -18.9, "asymmetry": 0.0, "isotope": "151Eu", "quadrupole_coupling_size_MHz": 413, "highest_NQR_line_MHz": 124}, "Ru": {"Vzz_1e21_V_per_m2": 6.83, "asymmetry": 0.07, "isotope": "101Ru", "quadrupole_coupling_size_MHz": 76.0, "highest_NQR_line_MHz": 22.8}, "Si1": {"Vzz_1e21_V_per_m2": 3.13, "asymmetry": 0.0}, "Si2": {"Vzz_1e21_V_per_m2": 3.34, "asymmetry": 0.0}}}, "structure": {"cell": {"a": 4.219, "c": 9.921}, "sites": [["La", "1a", 0, 0, 0], ["Eu", "1d", 0.5, 0.5, 0.5], ["Ru", "4i", 0, 0.5, 0.2513], ["Si", "2g", 0, 0, 0.3612], ["Si", "2h", 0.5, 0.5, 0.143]], "relaxed_in": "r²SCAN", "starting_structure": "a guess, made by putting other elements into another crystal's structure, and relaxing or resizing it with learned potentials"}, "ground_state": {"method": "r²SCAN", "program": "dft", "energy_above_hull_meV_per_atom": 3, "magnetic_order": "ferromagnetic", "kind_of_order_is_decided_in_this_method": false}, "notes_on_the_results": {"notes": ["At Eu, Ru, Si1 and Si2, a coarser mesh of k-points may change the gradient by up to a quarter, or by 0.04 × 10²¹ V/m² where it is small.", "The remaining notes are on the crystal's structure and ground state.", "The magnetic order is undecided, since the lowest states are too close to rank with confidence."]}, "run_times": {"this_property": ["r²SCAN single point with electric field gradients, 2 runs (10 atoms, spin-polarised): 51 s (1,024 k-points) and 2.1 min (2,250 k-points) on 16 vCPUs (Intel Xeon)."]}}